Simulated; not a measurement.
{"formula": "C9H7FN2O", "space_group": "P2_12_12_1", "property": "relaxed structure and formation energy", "method": {"name": "r²SCAN+rVV10", "program": "dft", "known_error": "On molecular and organic crystals with hydrogen in our tests, none with a Hubbard U, it put 14 formation energies 0.1 eV per atom below their measured enthalpies, and made volumes 5% too small, on average. Its competing phases and elements may have used any of our builds. Put on one zero, their energies agreed within 0.13 meV per atom in nine of ten, but about one magnetic run in fifty ended in another state."}, "notes": ["The hull is built from a list of measured and predicted phases of these elements, in the same method. Most of those were relaxed by a learned potential and then loosely by DFT, which in a few left the potential's cell as it was.", "The formation energy leaves out zero-point energy, which matters with so much hydrogen, and in our tests those of compounds rich in N–H bonds lay 0.06 to 0.19 eV per atom below their measured enthalpies.", "The cohesive energy is relative to free atoms, and not to free molecules.", "An organic compound can lie far above the hull and still keep, since its bonds change only over high barriers.", "The groups are judged by their atoms' distances, and leave out bonds to metals.", "A label such as C1 counts that element's sites, in the structure's order.", "The formation energy is relative to graphite, H₂ molecules, O₂ molecules, N₂ molecules and F₂ molecules.", "Our list of phases has no other structure of this formula, so none was compared.", "In a crystal of molecules, the gap in r²SCAN+rVV10 was typically 35 to 45% narrower than by G₀W₀ in our tests."], "structure": {"cell": {"a": 3.658, "b": 10.49, "c": 19.12}, "sites": [["C", "4a", -0.0408, 0.0739, 0.1071], ["C", "4a", 0.0166, 0.4834, 0.0628], ["C", "4a", 0.0759, 0.6929, 0.4227], ["C", "4a", 0.0627, 0.6142, 0.0572], ["C", "4a", 0.0836, 0.2776, 0.1258], ["C", "4a", 0.1305, 0.4152, 0.1218], ["C", "4a", 0.1667, 0.3847, 0.6732], ["C", "4a", 0.2207, 0.6764, 0.1133], ["C", "4a", 0.2066, 0.5164, 0.6772], ["H", "4a", 0.0263, 0.1662, 0.4886], ["H", "4a", 0.1239, 0.4809, 0.4107], ["H", "4a", 0.115, 0.9329, 0.4797], ["H", "4a", 0.043, 0.3328, 0.716], ["H", "4a", 0.127, 0.6679, 0.7299], ["H", "4a", 0.2049, 0.7152, 0.4718], ["H", "4a", 0.2175, 0.0218, 0.2027], ["O", "4a", 0.0831, 0.5747, 0.7357], ["N", "4a", 0.1278, 0.0899, 0.169], ["N", "4a", 0.2067, 0.2127, 0.1815], ["F", "4a", 0.2711, 0.8046, 0.1096]], "relaxed_in": "r²SCAN+rVV10", "before_relaxation": {"source": "a measured one from the Crystallography Open Database", "space_group": "P2_12_12_1", "cell": {"a": 3.777, "b": 10.733, "c": 19.387}, "sites": [["C", "4a", 0.001, 0.0801, 0.1096], ["C", "4a", 0.0221, 0.4793, 0.0638], ["C", "4a", 0.0422, 0.6949, 0.4197], ["C", "4a", 0.0531, 0.6073, 0.0574], ["C", "4a", 0.1068, 0.2791, 0.1272], ["C", "4a", 0.1404, 0.4158, 0.1226], ["C", "4a", 0.1855, 0.3853, 0.6711], ["C", "4a", 0.1969, 0.6708, 0.1119], ["C", "4a", 0.2109, 0.5135, 0.6761], ["H", "4a", 0.033, 0.147, 0.4822], ["H", "4a", 0.057, 0.498, 0.4062], ["H", "4a", 0.085, 0.9299, 0.4753], ["H", "4a", 0.094, 0.335, 0.7056], ["H", "4a", 0.102, 0.649, 0.7297], ["H", "4a", 0.149, 0.712, 0.463], ["H", "4a", 0.238, 0.035, 0.2022], ["O", "4a", 0.0857, 0.5672, 0.7352], ["N", "4a", 0.1649, 0.0969, 0.1702], ["N", "4a", 0.2329, 0.219, 0.1826], ["F", "4a", 0.2305, 0.7972, 0.107]]}}, "values": {"formation_energy_eV_per_atom": -0.198, "energy_above_hull_meV_per_atom": 292, "cohesive_energy_eV_per_atom": 5.15, "band_gap_eV": 3.4, "gap_is_direct": false, "least_direct_gap_eV": 3.65, "density_g_per_cm3": 1.61, "volume_Å3_per_atom": 9.17, "magnetic_order": "none", "covalent_groups_of_non_metals_per_formula_unit": {"C9H7FN2O": 1}, "dimensions_of_bonding": 0, "is_polar": false, "nearest_neighbours_Å": {"H–O": 1.0, "H–N": 1.02, "C–H": 1.08, "C–N": 1.34, "N–N": 1.34, "C–O": 1.35, "C–F": 1.36, "C–C": 1.38}, "neighbours": {"C1": "1 H at 1.08 Å, 1 N at 1.35 Å and 1 C at 1.38 Å (N–C–C 107°)", "C2, C3, C4 and C7": "1 H at 1.08 Å and 2 C at 1.38 to 1.41 Å (C–C–C 105 to 122°)", "C5": "1 N at 1.34 Å and 2 C at 1.41 and 1.45 Å", "C6": "3 C (1 at 1.40, 1 at 1.41 and 1 at 1.45 Å)", "C8": "1 F at 1.36 Å and 2 C at 1.38 Å", "C9": "1 O at 1.35 Å and 2 C at 1.39 and 1.41 Å", "H1, H2, H3, H4 and H6": "1 C at 1.08 Å", "H5": "1 O at 1.00 Å, facing 1 N at 1.67 Å (O–H···N 149°)", "H7": "1 N at 1.02 Å, facing 1 O at 2.05 Å (N–H···O 157°)", "O": "1 H at 1.00 Å and 1 C at 1.35 Å", "N1": "1 H at 1.02 Å, 1 N at 1.34 Å and 1 C at 1.35 Å (N–N–C 112°)", "N2": "1 N at 1.34 Å and 1 C at 1.34 Å (N–N–C 106°)", "F": "1 C at 1.36 Å"}, "lowest_mixture_of_other_formulas": [{"formula": "C", "share_of_atoms": 0.425}, {"formula": "NH4F", "space_group": "P-43m", "share_of_atoms": 0.3, "formation_energy_eV_per_atom": -0.962, "structure_is_from": "our own calculations"}, {"formula": "NH4CH2O2N", "space_group": "Ibam", "share_of_atoms": 0.275, "formation_energy_eV_per_atom": -0.731, "structure_is_from": "the Materials Project"}], "energy_above_that_mixture_meV_per_atom": 292}, "measured": ["Measured at an unlisted temperature: a = 3.777 Å, b = 10.733 Å and c = 19.387 Å (Tang et al., Chemical communications (Cambridge, England), 2016; COD 7125169). The relaxed volume is 6.7% smaller. In the measured cell, the relaxed fractional coordinates put every atom but H within 0.18 Å of its measured place, and every H within 0.33 Å. A measured place of H is often rough, above all where it was found with X-rays, which hardly see H and put it too near the atom that it is bonded to."], "notes_on_the_results": {"notes": ["DFT reaches this structure both by itself and after a learned potential has taken the relaxation's first steps. No distortion of lower symmetry was looked for, except any that an order of spins or orbitals brings, so the crystal may be unstable against one.", "Its volume ends 7% smaller than in the measured structure from which it began. The calculation leaves out thermal and zero-point expansion.", "The strongest bonds, judged by their lengths, form separate C₉H₇ON₂F groups, and the shortest contact between those is H–O at 2.05 Å. Between atoms other than H it is O–N at 3.01 Å.", "The NH₄F in the mixture lies 11 meV per atom below a measured form, which is in space group P6_3mc (COD 2107259).", "No moments survive from a start with parallel spins.", "The band gap is indirect, from Γ to the zone-boundary point k = (0.5, 0, 0). The least direct gap lies at Γ. Here k is in the reciprocal axes of the conventional cell."]}, "run_times": {"relaxation_and_ground_state": ["The learned potential PET-MAD, first guess at the structure, which DFT may not use (80 atoms): 50 s on 4 vCPUs (AMD EPYC).", "r²SCAN+rVV10 single point, 2 runs (80 atoms, spin-polarised): 16 s (12 k-points) and 23 s (10 k-points) on 16 vCPUs (Intel Xeon).", "r²SCAN+rVV10 relaxation, 5 runs (80 atoms): from 14 s (16 k-points, 2 steps) to 51 s (10 k-points, 16 steps) on 16 vCPUs (Intel Xeon), summing to 2.3 min.", "r²SCAN+rVV10 single point with band energies, 2 runs (80 atoms, 16 k-points): 19 s (bands at 18 k-points) and 49 s (bands at 46 k-points) on 16 vCPUs (Intel Xeon).", "Together these used 69 vCPU-minutes."]}}